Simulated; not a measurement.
{"formula": "C2S7Cl6", "space_group": "P-1", "property": "Bader charges", "method": {"name": "r²SCAN+rVV10, with Bader's analysis of the density", "program": "our DFT code", "known_error": "In our tests on over 100 crystals, our DFT code's and VASP's mean charges of an element differed by 0.01 e in the median, and by about 0.3 e at most, in perchlorates, where our DFT code's match a calculation with all the electrons."}, "notes": ["Sites are numbered by element in the order of the structure's list, and are given only where an element's atoms differ by 0.05 e or more.", "A Bader charge is not an oxidation state: in a salt it's usually smaller, and in an alloy it also counts how the atoms share the space.", "Our own script averages the atoms' charges, and gives any maximum of the density on a bond between two like atoms of a non-metal or metalloid to those atoms.", "The remaining notes are on the crystal's structure and ground state.", "In a crystal of molecules, the gap in r²SCAN+rVV10 was typically 35 to 45% narrower than by G₀W₀ in our tests."], "structure": {"cell": {"a": 5.657, "b": 10.937, "c": 12.484, "alpha": 104.69, "beta": 92.77, "gamma": 96.21}, "sites": [["C", "2i", 0.011, 0.034, 0.3197], ["C", "2i", 0.4294, 0.4568, 0.6744], ["S", "2i", 0.0756, 0.0112, 0.8297], ["S", "2i", 0.09, 0.1356, 0.1193], ["S", "2i", 0.1505, 0.7327, 0.8703], ["S", "2i", 0.2128, 0.729, 0.1357], ["S", "2i", 0.2771, 0.5418, 0.114], ["S", "2i", 0.3751, 0.7929, 0.0128], ["S", "2i", 0.3872, 0.4547, 0.8189], ["Cl", "2i", 0.0895, 0.8195, 0.6108], ["Cl", "2i", 0.1362, 0.0942, 0.6358], ["Cl", "2i", 0.1342, 0.4575, 0.6196], ["Cl", "2i", 0.3241, 0.0472, 0.3487], ["Cl", "2i", 0.3878, 0.4048, 0.3355], ["Cl", "2i", 0.45, 0.6805, 0.4008]], "relaxed_in": "r²SCAN+rVV10", "starting_structure": "a measured one from the Crystallography Open Database"}, "values": {"mean_charges_e": {"C": 0.3, "S": 0.04, "Cl": -0.15}, "charges_of_unlike_sites_e": {"S1": 0.13, "S2": 0.01, "S3": 0.02, "S4": 0.01, "S5": 0.01, "S6": 0.0, "S7": 0.12}, "mean_basin_volumes_Å3": {"C": 6.4, "S": 25.8, "Cl": 28.9}}, "ground_state": {"method": "r²SCAN+rVV10", "program": "our DFT code", "energy_above_hull_meV_per_atom": 96, "magnetic_order": "none"}, "run_times": {"this_property": ["Our DFT code, r²SCAN+rVV10 single point with Bader charges (30 atoms, 60 k-points): 30 s on 16 vCPUs (AMD EPYC)."]}}